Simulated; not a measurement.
{"molecule": "YCl2(NMe2)", "what": "How dichloro(dimethylamido)yttrium ionises, takes up an electron and breaks into ions, in the gas", "formula": "C2H6Cl2NY", "ligands": {"NMe2": "dimethylamido"}, "about": "Each species is calculated as one molecule in vacuum, in its lowest form found. Molecules are chosen to fill series, and some have never been made.", "series": ["The ions of MCl2(NMe2), in the gas", "The ions of YCl2X, in the gas", "The ions of YCl₃₋ₙ(NMe2)ₙ, in the gas", "Ions by the loss of Cl from MCl2(NMe2), in the gas", "Ions by the loss of Cl from YCl2X, in the gas", "Ions by the loss of NMe2 from MCl2(NMe2), in the gas", "Ions by the loss of X from YCl2X, in the gas"], "method": {"program": "PySCF 2.15.1, with density fitting. Our own code converges most of its orbitals, by direct minimisation, moves the atoms, and does some of its sums in a faster order.", "structures": "Relaxed in ωB97X-D3(BJ) and def2-TZVP (def2-SVP on C and H past 12 atoms), with core potentials beyond Kr, and with diffuse s and p functions for an anion. Differences of its forces gave the harmonic vibrations. Hirshfeld's charges and spins rest on spherical, spin-restricted Hartree–Fock atoms in their ground configurations, with fractional fillings.", "search": "A neutral's shapes, conformers and spins were searched with the learned potential OrbMol-v2, and then with DFT. Each ion was relaxed in its likely spins, first in def2-SVP, from the neutral's structure, from forms that the potential proposed and, with up to 8 atoms, from stretched and bent ones. NMe2⁺ also started with a hydrogen moved on to the radical's N, O or S. An ion is given in the lowest form that any start reached, even if its bonds changed. Other isomers weren't searched for, and may lie lower.", "energies": "Differences of single points on those structures, with all electrons and scalar relativity (X2C), in x2c-TZVPPall with diffuse s, p and d functions (on H, x2c-TZVPall with a diffuse s). Each electronic state is the lowest found in ωB97X-D3(BJ), and the other methods start from it. Open shells are unrestricted, and so is a singlet where that was found to lower it. The main method is ωB97M-V, whose VV10 term is added after convergence, and B2GP-PLYP is a double hybrid. Each species has the spin that is lowest in ωB97M-V, unless all three other functionals put another lower. PBE0, and r²SCAN more so, tend to spread a hole or an extra electron too widely, which makes such ions too stable. An anion counts only if it holds its electron, in ωB97M-V and at its own structure, since the energy of one that doesn't depends on the basis.", "CCSD(T)": "On BHandHLYP's determinant of the same state, in x2c-QZVPPall with diffuse s to f functions (on H, x2c-TZVPPall with diffuse s and p). The empty orbitals are cut to the natural ones with fillings over about 10⁻⁴, and MP2 adds the rest. The valence is correlated, with the outer core of groups 1 to 12 and the filled d shell of groups 13 and 14. It isn't extrapolated to a complete basis.", "shared_terms": "Every method's value includes the same spin–orbit shift, from two-component X2C with Boettger's screening, in a split-valence basis, with 30% exact and 70% non-collinear Slater exchange, whose spin part is scaled where a transition metal's spin would otherwise change. In tests that scaling itself lowered a state by up to 0.14 eV (2% of an ionisation energy), and which states had it isn't recorded. The shift can also miss much of a degenerate level's lowering, which matters most in small radicals of heavy metals. Adiabatic values and thresholds are for 0 K, with the same unscaled zero-point energies. Vertical ones have none. An affinity is positive where the anion lies below the neutral.", "neutrals_whose_search_was_refined_in_PBE0-D3(BJ)_in_dft": ["YCl2(NMe2)", "YCl2", "NMe2"]}, "checks_against_measurements": ["On 24 measured vertical ionisation energies of transition metals' compounds (d⁰ and d¹⁰ halides and oxides, metallocenes and two carbonyls), ωB97M-V is off by a mean of 0.22 eV (2.3%), which passes the limit of 5% that was set beforehand, as do its trends. It had no case like this one, so this counts as unchecked.", "On 23 measured adiabatic ionisation energies of transition metals' compounds (small oxides, carbonyls, Cp compounds and three monofluorides), ωB97M-V is off by a mean of 0.22 eV (2.9%), which passes the limit of 5% that was set beforehand, as do its trends. It had no case like this one, so this counts as unchecked.", "On 36 measured adiabatic electron affinities of transition metals' compounds (mostly oxides and carbonyls, with only two halides), ωB97M-V is off by a mean of 0.20 eV (9.8%), which passes the limit of 12% that was set beforehand, as do its trends. It had no case like this one, so this counts as unchecked.", "On 14 measured vertical detachment energies (two thirds of them of metal halides' closed-shell anions), ωB97M-V is off by a mean of 0.13 eV (2.7%), but that is too few to judge. It gave no value for 1 more. Its mean signed error is -2.0%, and its largest is 0.22 eV. Its differences between related molecules are 17% off, and 5 of the 5 that are clearly not zero have the right sign. The other methods' mean errors are PBE0-D3(BJ) 11.1% on 14, r²SCAN-D4 15.0% on 14, B2GP-PLYP-D3(BJ) 5.4% on 14, CCSD(T) 1.2% on 14.", "On 16 measured thresholds of dissociative ionisation (of halomethanes, three hydrides and three carbonyls), ωB97M-V is off by a mean of 0.25 eV (2.1%), which passes the limit of 3% that was set beforehand, as do its trends. It had no case like this one, so this counts as unchecked.", "Vertical affinities and the other thresholds have no check of their own."], "check_of_the_search": "120 of these molecules, of up to 25 atoms, were drawn at random and calculated again from other starts, with twice the search. Of 63 main-group ones, 59 kept their ionisation energies and adiabatic affinity within 0.05 eV (about 0.5% of an ionisation energy), and in 1 a value changed by over 0.2 eV or only one search found the ion. Of 57 with a transition metal, 54 kept their ionisation energies and adiabatic affinity within 0.05 eV (about 0.5% of an ionisation energy), and in none a value changed by over 0.2 eV or only one search found the ion.", "check_in_a_second_code": "Psi4 1.11 repeated ωB97M-V's single points for 56 small molecules drawn at random, from its own first guess and with no search for the electronic state. Of 99 adiabatic ionisation energies and affinities, 88 agree within 0.02 eV (about 0.2% of an ionisation energy, or 1% of an affinity), and 9 differ by over 0.1 eV. In 8 of those Psi4's total energies are the higher, as they would be if it stopped in a higher state. The median difference is 0.3 meV. ", "ionisation": {"vertical_ionisation_energy": {"eV": {"ωB97M-V": 8.53, "PBE0-D3(BJ)": 8.42, "r²SCAN-D4": 8.34, "B2GP-PLYP-D3(BJ)": 8.58, "CCSD(T)": 8.66}, "agreement": "They agree on its sign, and span 0.32 eV (4% of ωB97M-V's).", "of_which_eV": {"spin–orbit": 0.0}}, "adiabatic_ionisation_energy": {"eV": {"ωB97M-V": 7.89, "PBE0-D3(BJ)": 7.78, "r²SCAN-D4": 7.69, "B2GP-PLYP-D3(BJ)": 7.93, "CCSD(T)": 8.01}, "agreement": "They agree on its sign, and span 0.32 eV (4% of ωB97M-V's).", "of_which_eV": {"zero-point": -0.04, "spin–orbit": 0.0}}, "the_ion's_relaxation_from_the_neutral's_structure_in_ωB97M-V_eV": -0.61, "the_orbital_that_is_emptied_in_ωB97M-V": {"percent_on": {"N 2p": 68, "H 1s": 17, "Y 4d": 8}, "rms_radius_Å": 1.5, "without_that_electron_it_is_a": "doublet"}}, "attachment": {"vertical_electron_affinity": {"eV": {"ωB97M-V": 0.76, "PBE0-D3(BJ)": 0.91, "r²SCAN-D4": 0.96, "B2GP-PLYP-D3(BJ)": 0.85, "CCSD(T)": 0.87}, "agreement": "They agree on its sign, and span 0.20 eV (26% of ωB97M-V's).", "of_which_eV": {"spin–orbit": 0.0}}, "adiabatic_electron_affinity": {"eV": {"ωB97M-V": 0.93, "PBE0-D3(BJ)": 1.04, "r²SCAN-D4": 1.08, "B2GP-PLYP-D3(BJ)": 1.01, "CCSD(T)": 1.07}, "agreement": "They agree on its sign, and span 0.15 eV (16% of ωB97M-V's).", "of_which_eV": {"zero-point": 0.03, "spin–orbit": 0.0}}, "anion's_vertical_detachment_energy": {"eV": {"ωB97M-V": 1.11, "PBE0-D3(BJ)": 1.23, "r²SCAN-D4": 1.22, "B2GP-PLYP-D3(BJ)": 1.19, "CCSD(T)": 1.25}, "agreement": "They agree on its sign, and span 0.14 eV (13% of ωB97M-V's).", "of_which_eV": {"spin–orbit": 0.0}}, "the_ion's_relaxation_from_the_neutral's_structure_in_ωB97M-V_eV": -0.14, "the_extra_electron's_orbital_in_the_relaxed_anion_in_ωB97M-V": {"percent_on": {"Y 5s": 45, "Y 4d": 28, "beyond the free atoms' filled and partly filled shells": 24}, "rms_radius_Å": 2.3, "without_that_electron_it_is_a": "singlet"}}, "breaking": {"a_threshold_is": "The least energy that an electron has to bring, for two parts at rest in their lowest forms. An ion can appear later than that, since no barrier or rate of breaking is calculated, and attachment happens only at the molecule's resonances, which aren't calculated either. A negative threshold means that the step gives out energy. To break a bond into neutrals or an ion pair, an electron usually has to excite the molecule first, which can take several eV more than the energy given. Only the breaks that are listed were calculated, and another, such as one within a ligand or the loss of H2 or HX, may need less.", "breaks": [{"parts": [{"species": "YCl(NMe2)", "name": "chloro(dimethylamido)yttrium", "spins": {"YCl(NMe2)": "doublet", "YCl(NMe2)⁺": "singlet", "YCl(NMe2)⁻": "singlet"}, "in_ωB97M-V_eV": {"adiabatic ionisation energy": 5.68, "adiabatic electron affinity": 1.08}}, {"species": "Cl", "name": "chlorine atom", "spins": {"Cl": "doublet", "Cl⁺": "triplet", "Cl⁻": "singlet"}, "in_ωB97M-V_eV": {"adiabatic ionisation energy": 12.99, "adiabatic electron affinity": 3.59}}], "thresholds": [{"bond dissociation energy at 0 K": "YCl2(NMe2) → YCl(NMe2) + Cl", "eV": {"ωB97M-V": 5.48, "PBE0-D3(BJ)": 5.35, "r²SCAN-D4": 5.4, "B2GP-PLYP-D3(BJ)": 5.39, "CCSD(T)": 5.39}, "agreement": "They agree on its sign, and span 0.13 eV (2% of ωB97M-V's).", "of_which_eV": {"zero-point": -0.04, "spin–orbit": -0.04}}, {"dissociative ionisation": "e⁻ + YCl2(NMe2) → YCl(NMe2)⁺ + Cl + 2 e⁻", "eV": {"ωB97M-V": 11.16, "PBE0-D3(BJ)": 11.06, "r²SCAN-D4": 11.07, "B2GP-PLYP-D3(BJ)": 11.15, "CCSD(T)": 11.18}, "agreement": "They agree on its sign, and span 0.12 eV (1% of ωB97M-V's).", "of_which_eV": {"zero-point": -0.02, "spin–orbit": -0.04}, "dissociation_energy_of_YCl2(NMe2)⁺_into_these_in_ωB97M-V_eV": 3.27}, {"dissociative ionisation": "e⁻ + YCl2(NMe2) → YCl(NMe2) + Cl⁺ + 2 e⁻", "eV": {"ωB97M-V": 18.46, "PBE0-D3(BJ)": 18.32, "r²SCAN-D4": 18.43, "B2GP-PLYP-D3(BJ)": 18.27, "CCSD(T)": 18.3}, "agreement": "They agree on its sign, and span 0.19 eV (1% of ωB97M-V's).", "of_which_eV": {"zero-point": -0.04, "spin–orbit": -0.01}, "dissociation_energy_of_YCl2(NMe2)⁺_into_these_in_ωB97M-V_eV": 10.57}, {"dissociative attachment": "e⁻ + YCl2(NMe2) → YCl(NMe2)⁻ + Cl", "eV": {"ωB97M-V": 4.4, "PBE0-D3(BJ)": 4.41, "r²SCAN-D4": 4.56, "B2GP-PLYP-D3(BJ)": 4.35, "CCSD(T)": 4.16}, "agreement": "They agree on its sign, and span 0.40 eV (9% of ωB97M-V's).", "of_which_eV": {"zero-point": -0.06, "spin–orbit": -0.04}, "dissociation_energy_of_YCl2(NMe2)⁻_into_these_in_ωB97M-V_eV": 5.33}, {"dissociative attachment": "e⁻ + YCl2(NMe2) → YCl(NMe2) + Cl⁻", "eV": {"ωB97M-V": 1.89, "PBE0-D3(BJ)": 1.83, "r²SCAN-D4": 1.83, "B2GP-PLYP-D3(BJ)": 1.88, "CCSD(T)": 1.87}, "agreement": "They agree on its sign, and span 0.06 eV (3% of ωB97M-V's).", "of_which_eV": {"zero-point": -0.04, "spin–orbit": 0.0}, "dissociation_energy_of_YCl2(NMe2)⁻_into_these_in_ωB97M-V_eV": 2.82}, {"ion pair": "e⁻ + YCl2(NMe2) → YCl(NMe2)⁺ + Cl⁻ + e⁻", "eV": {"ωB97M-V": 7.57, "PBE0-D3(BJ)": 7.54, "r²SCAN-D4": 7.5, "B2GP-PLYP-D3(BJ)": 7.64, "CCSD(T)": 7.65}, "agreement": "They agree on its sign, and span 0.15 eV (2% of ωB97M-V's).", "of_which_eV": {"zero-point": -0.02, "spin–orbit": 0.0}}]}, {"parts": [{"species": "YCl2", "name": "yttrium dichloride", "spins": {"YCl2": "doublet", "YCl2⁺": "singlet", "YCl2⁻": "singlet"}, "in_ωB97M-V_eV": {"adiabatic ionisation energy": 6.56, "adiabatic electron affinity": 1.59}}, {"species": "NMe2", "name": "dimethylaminyl radical", "spins": {"NMe2": "doublet", "NMe2⁺": "singlet", "NMe2⁻": "singlet"}, "in_ωB97M-V_eV": {"adiabatic ionisation energy, to NMe2⁺ (rearranged)": 5.76, "adiabatic electron affinity": 0.47}, "notes": ["NMe2⁺ has 1 stretched or broken C–H bond (1.97 Å) and 1 new N–H contact at a bonding distance (1.02 Å).", "In the search's def2-SVP, the lowest form with the neutral's bonds is a triplet 3.2 eV higher, which may not be a minimum."]}], "thresholds": [{"bond dissociation energy at 0 K": "YCl2(NMe2) → YCl2 + NMe2", "eV": {"ωB97M-V": 3.81, "PBE0-D3(BJ)": 3.67, "r²SCAN-D4": 3.61, "B2GP-PLYP-D3(BJ)": 3.79, "CCSD(T)": 3.88}, "agreement": "They agree on its sign, and span 0.27 eV (7% of ωB97M-V's).", "of_which_eV": {"zero-point": -0.11, "spin–orbit": 0.0}}, {"dissociative ionisation": "e⁻ + YCl2(NMe2) → YCl2⁺ + NMe2 + 2 e⁻", "eV": {"ωB97M-V": 10.37, "PBE0-D3(BJ)": 10.24, "r²SCAN-D4": 10.13, "B2GP-PLYP-D3(BJ)": 10.42, "CCSD(T)": 10.52}, "agreement": "They agree on its sign, and span 0.39 eV (4% of ωB97M-V's).", "of_which_eV": {"zero-point": -0.1, "spin–orbit": 0.0}, "dissociation_energy_of_YCl2(NMe2)⁺_into_these_in_ωB97M-V_eV": 2.47}, {"dissociative ionisation": "e⁻ + YCl2(NMe2) → YCl2 + NMe2⁺ (rearranged) + 2 e⁻", "eV": {"ωB97M-V": 9.56, "PBE0-D3(BJ)": 9.56, "r²SCAN-D4": 9.6, "B2GP-PLYP-D3(BJ)": 9.52, "CCSD(T)": 9.61}, "agreement": "They agree on its sign, and span 0.09 eV (1% of ωB97M-V's).", "of_which_eV": {"zero-point": 0.04, "spin–orbit": 0.0}, "dissociation_energy_of_YCl2(NMe2)⁺_into_these_in_ωB97M-V_eV": 1.67}, {"dissociative attachment": "e⁻ + YCl2(NMe2) → YCl2⁻ + NMe2", "eV": {"ωB97M-V": 2.22, "PBE0-D3(BJ)": 2.31, "r²SCAN-D4": 2.42, "B2GP-PLYP-D3(BJ)": 2.27, "CCSD(T)": 2.24}, "agreement": "They agree on its sign, and span 0.20 eV (9% of ωB97M-V's).", "of_which_eV": {"zero-point": -0.12, "spin–orbit": 0.0}, "dissociation_energy_of_YCl2(NMe2)⁻_into_these_in_ωB97M-V_eV": 3.15}, {"dissociative attachment": "e⁻ + YCl2(NMe2) → YCl2 + NMe2⁻", "eV": {"ωB97M-V": 3.34, "PBE0-D3(BJ)": 3.27, "r²SCAN-D4": 3.21, "B2GP-PLYP-D3(BJ)": 3.33, "CCSD(T)": 3.37}, "agreement": "They agree on its sign, and span 0.16 eV (5% of ωB97M-V's).", "of_which_eV": {"zero-point": -0.19, "spin–orbit": 0.0}, "dissociation_energy_of_YCl2(NMe2)⁻_into_these_in_ωB97M-V_eV": 4.27}, {"ion pair": "e⁻ + YCl2(NMe2) → YCl2⁻ + NMe2⁺ (rearranged) + e⁻", "eV": {"ωB97M-V": 7.97, "PBE0-D3(BJ)": 8.2, "r²SCAN-D4": 8.41, "B2GP-PLYP-D3(BJ)": 8.0, "CCSD(T)": 7.97}, "agreement": "They agree on its sign, and span 0.44 eV (6% of ωB97M-V's).", "of_which_eV": {"zero-point": 0.03, "spin–orbit": 0.0}}]}], "notes": ["In ωB97M-V the lowest dissociative ionisation here is e⁻ + YCl2(NMe2) → YCl2 + NMe2⁺ (rearranged) + 2 e⁻, at 9.56 eV. It's the lowest in the other methods too.", "Of the thresholds given, the lowest whose ion keeps its own bonds is e⁻ + YCl2(NMe2) → YCl2⁺ + NMe2 + 2 e⁻, at 10.37 eV.", "In ωB97M-V the lowest dissociative attachment here is e⁻ + YCl2(NMe2) → YCl(NMe2) + Cl⁻, at 1.89 eV. It's the lowest in the other methods too."]}, "structures": [{"species": "YCl2(NMe2)", "spin": "singlet", "in_ωB97X-D3(BJ)": {"parts": [{"part": "Y", "count": 1, "Hirshfeld_charge_e": 0.86}, {"part": "Cl", "count": 2, "distances_Å": {"Y–Cl": 2.47}, "Hirshfeld_charge_e": -0.33}, {"part": "NMe2", "count": 1, "distances_Å": {"Y–N": 2.091}, "Hirshfeld_charge_e": -0.21}], "angles_degrees": {"Cl–Y–Cl": [128], "Cl–Y–N": [116]}, "zero_point_energy_eV": 2.277, "atoms_Å": "Y 0.000 0.000 0.000; Cl 0.354 1.117 2.174; Cl -2.085 -0.185 -1.311; C 1.691 -1.596 -2.117; N 1.686 -0.913 -0.835; C 2.990 -0.938 -0.194; H 1.974 -2.653 -2.013; H 2.397 -1.132 -2.820; H 0.696 -1.562 -2.574; H 2.955 -0.418 0.770; H 3.755 -0.446 -0.811; H 3.328 -1.966 -0.005"}}, {"species": "YCl2(NMe2)⁺", "spin": "doublet", "⟨S²⟩_in_ωB97M-V": 0.75, "starts_relaxed": {"by the learned potential": 22, "by DFT": 2}, "in_ωB97X-D3(BJ)": {"parts": [{"part": "Y", "count": 1, "Hirshfeld_charge_e": 1.03, "Hirshfeld_spin": 0.04}, {"part": "Cl", "count": 2, "distances_Å": {"Y–Cl": 2.382}, "Hirshfeld_charge_e": -0.21, "Hirshfeld_spin": 0.0}, {"part": "NMe2", "count": 1, "distances_Å": {"Y–N": 2.344}, "Hirshfeld_charge_e": 0.4, "Hirshfeld_spin": 0.95}], "angles_degrees": {"Cl–Y–Cl": [120], "Cl–Y–N": [101, 102]}, "zero_point_energy_eV": 2.242, "atoms_Å": "Y 0.000 0.000 0.000; Cl 0.418 2.345 0.040; Cl 1.537 -1.497 1.035; C 0.758 -1.799 -2.716; N 0.315 -0.504 -2.267; C 0.252 0.504 -3.296; H 0.019 -2.214 -3.415; H 1.699 -1.700 -3.272; H 0.901 -2.482 -1.879; H -0.207 0.106 -4.207; H -0.277 1.392 -2.950; H 1.281 0.797 -3.552"}}, {"species": "YCl2(NMe2)⁻", "spin": "doublet", "⟨S²⟩_in_ωB97M-V": 0.75, "starts_relaxed": {"by the learned potential": 22, "by DFT": 2}, "in_ωB97X-D3(BJ)": {"parts": [{"part": "Y", "count": 1, "Hirshfeld_charge_e": 0.19, "Hirshfeld_spin": 0.92}, {"part": "Cl", "count": 2, "distances_Å": {"Y–Cl": 2.529}, "Hirshfeld_charge_e": -0.4, "Hirshfeld_spin": 0.02}, {"part": "NMe2", "count": 1, "distances_Å": {"Y–N": 2.147}, "Hirshfeld_charge_e": -0.39, "Hirshfeld_spin": 0.04}], "angles_degrees": {"Cl–Y–Cl": [117], "Cl–Y–N": [108, 109]}, "zero_point_energy_eV": 2.247, "atoms_Å": "Y 0.000 0.000 0.000; Cl 0.600 1.790 1.683; Cl -1.744 0.579 -1.736; C 1.812 -1.139 -2.369; N 1.785 -0.598 -1.033; C 3.110 -0.479 -0.477; H 2.244 -2.156 -2.402; H 2.408 -0.516 -3.060; H 0.798 -1.200 -2.781; H 3.070 -0.043 0.527; H 3.762 0.172 -1.089; H 3.621 -1.455 -0.395"}}], "run_times": ["ωB97X-D3(BJ) relaxations of a neutral species, with its vibrations, and its single points in four functionals and with spin–orbit coupling, and its ions at that structure, its Hartree–Fock orbitals and its dipole in small fields, in PySCF, 2 runs (11 to 12 atoms): 907 to 1,102 s each on 8 vCPUs (AMD EPYC, Intel Xeon).", "CCSD(T) in a quadruple-zeta basis, in PySCF, 12 runs (11 to 12 atoms): 198 to 6,240 s each on 16 vCPUs (AMD EPYC, Intel Xeon).", "search over the ions' shapes, conformers and spins, with the learned potential OrbMol-v2, 4 runs (3 to 12 atoms): 22 to 78 s each on 4 vCPUs (AMD EPYC).", "ωB97X-D3(BJ) relaxations of a cation, with its vibrations, and its single points in four functionals and with spin–orbit coupling, in PySCF, 2 runs (11 to 12 atoms): 605 to 1,424 s each on 8 vCPUs (AMD EPYC).", "ωB97X-D3(BJ) relaxations of an anion, with its vibrations, and its single points in four functionals and with spin–orbit coupling, in PySCF, 2 runs (11 to 12 atoms): 924 to 1,492 s each on 8 vCPUs (AMD EPYC).", "search over shapes, conformers and spins, with the learned potential OrbMol-v2 (11 atoms): 34 s on 4 vCPUs (AMD EPYC).", "ωB97X-D3(BJ) relaxations of a neutral species, with its vibrations, and its single points in four functionals and with spin–orbit coupling, and its ions at that structure, its Hartree–Fock orbitals and its dipole in small fields, in PySCF, 3 runs (1 to 9 atoms): 20 to 333 s each on 4 vCPUs (AMD EPYC).", "CCSD(T) in a quadruple-zeta basis, in PySCF, 6 runs (1 to 9 atoms): 6 to 250 s each on 4 vCPUs (AMD EPYC, Intel Xeon).", "ωB97X-D3(BJ) relaxations of a cation, with its vibrations, and its single points in four functionals and with spin–orbit coupling, in PySCF, 3 runs (1 to 9 atoms): 14 to 185 s each on 4 vCPUs (AMD EPYC, Intel Xeon).", "ωB97X-D3(BJ) relaxations of an anion, with its vibrations, and its single points in four functionals and with spin–orbit coupling, in PySCF, 3 runs (1 to 9 atoms): 13 to 288 s each on 4 vCPUs (AMD EPYC).", "CCSD(T) in a quadruple-zeta basis, in PySCF, 3 runs (3 atoms): 49 to 294 s each on 8 vCPUs (AMD EPYC)."]}